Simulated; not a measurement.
{"formula": "Co", "space_group": "Fm-3m", "property": "a calculation that gave no result", "of": {"calculation": "a random alloy's supercell", "settings": {"element": "Co", "by": "Au", "share": 0.75}}, "method": {"name": "a random alloy's supercell, for the crystal as relaxed in r²SCAN", "program": "dft"}, "notes": ["The remaining notes are on the crystal's structure and ground state.", "A real form can lie above another if it is made at high pressure or temperature. DFT can also misrank two forms, as r²SCAN puts rutile above anatase, and hcp Co above bcc.", "r²SCAN can give a metal moments that are too large, or that the real one lacks, and can choose the wrong order."], "structure": {"cell": {"a": 3.513}, "sites": [["Co", "4a", 0, 0, 0]], "relaxed_in": "r²SCAN", "starting_structure": "a measured one from the Crystallography Open Database"}, "ground_state": {"method": "r²SCAN", "program": "dft", "energy_above_hull_meV_per_atom": 6, "magnetic_order": "ferromagnetic"}, "notes_on_the_results": {"notes": ["It was stopped before it finished.", "The remaining notes are on the crystal's structure and ground state.", "The crystal lies 6 meV per atom above another structure of this formula, one from the Materials Project in space group Im-3m."]}, "run_times": {"this_calculation": ["The learned potential PET-MAD, first guess at the structure, which DFT may not use (1 atom): 7 s on 4 vCPUs (AMD EPYC).", "r²SCAN single point, 4 runs (1 atom): from 1 s (14×14×14 k-mesh, light settings) to 2 s (14×14×14 k-mesh, spin-polarised, light settings) on 4 vCPUs, summing to 7 s.", "r²SCAN relaxation, 4 runs (1 atom): from 2 s (2,000 k-points, 4 steps) to 7 s (17×17×17 k-mesh, 5 steps) on 4 vCPUs, summing to 21 s.", "r²SCAN single point with band energies (1 atom, 14×14×14 k-mesh, bands at 332 k-points): 2 s on 4 vCPUs (Intel Xeon).", "The learned potential PET-OMat, relaxations of the shaken end members, with the choice of their supercell (63 atoms): 59 s on 4 vCPUs (AMD EPYC).", "icet and the learned potential PET-OMat, search for a special quasirandom structure, and its relaxation to start DFT from (63 atoms): 59 s on 4 vCPUs (AMD EPYC).", "r²SCAN relaxation, with its SCF unconverged, 2 runs (63 atoms, 48 k-points, spin-polarised): 6.4 to 7.0 h each on 16 vCPUs.", "r²SCAN relaxation, out of memory (63 atoms, 48 k-points, spin-polarised): 11 s on 32 vCPUs (AMD EPYC).", "Together these used 215 vCPU-hours."]}}